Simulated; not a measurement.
{"formula": "V2Ru5Ir", "space_group": "Amm2", "property": "Bader charges", "method": {"name": "r²SCAN, with Bader's analysis of the density", "program": "our DFT code", "known_error": "In our tests on over 100 crystals, our DFT code's and VASP's mean charges of an element differed by 0.01 e in the median, and by about 0.3 e at most, in perchlorates, where our DFT code's match a calculation with all the electrons."}, "notes": ["Sites are numbered by element in the order of the structure's list, and are given only where an element's atoms differ by 0.05 e or more.", "A Bader charge is not an oxidation state: in a salt it's usually smaller, and in an alloy it also counts how the atoms share the space.", "Our own script averages the atoms' charges, and gives any maximum of the density on a bond between two like atoms of a non-metal or metalloid to those atoms.", "Electrons between the atoms, as in an electride, count as an atom's unless the density has a maximum there.", "The values leave out spin–orbit coupling.", "The remaining notes are on the crystal's structure and ground state.", "r²SCAN can give a metal moments that are too large, or that the real one lacks, and can choose the wrong order."], "caution": "The crystal's structure or ground state is in some doubt; see the notes after the results.", "structure": {"cell": {"a": 4.25, "b": 5.414, "c": 9.392}, "sites": [["V", "2a", 0, 0, 0], ["V", "2b", 0.5, 0, 0.3324], ["Ru", "2a", 0, 0, 0.4963], ["Ru", "4d", 0, 0.2439, 0.2485], ["Ru", "4e", 0.5, 0.2449, 0.0832], ["Ir", "2b", 0.5, 0, 0.8349]], "relaxed_in": "r²SCAN", "starting_structure": "a calculated one from the Open Quantum Materials Database"}, "values": {"mean_charges_e": {"V": 1.2, "Ru": -0.31, "Ir": -0.84}, "charges_of_unlike_sites_e": {"Ru1": -0.39, "Ru2": -0.29, "Ru3": -0.3}, "mean_basin_volumes_Å3": {"V": 8.9, "Ru": 14.7, "Ir": 16.9}}, "ground_state": {"method": "r²SCAN", "program": "our DFT code", "energy_above_hull_meV_per_atom": 45, "magnetic_order": "ferromagnetic"}, "notes_on_the_results": {"notes": ["The remaining notes are on the crystal's structure and ground state.", "Another structure of this formula, one from Alexandria in space group Cm, lies 28 meV per atom below the crystal."]}, "run_times": {"this_property": ["Our DFT code, r²SCAN single point with Bader charges (8 atoms, 864 k-points, spin-polarised): 75 s on 16 vCPUs (AMD EPYC)."]}}